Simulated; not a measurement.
{"formula": "Au3ScO6", "space_group": "P-1", "property": "point defect", "of": {"defect": "Sc on Au's site", "site": ["Au", "1f", 0.5, 0, 0.5]}, "method": {"name": "r²SCAN supercell at one k-point, searched from several starting structures in PBEsol, corrected for its size, and set against HSE06's band edges", "program": "VASP 6.6.1, with our DFT code for the band edges and the permittivity, and pydefect 0.10.1 for the correction"}, "notes": ["The band edges are HSE06's, by our DFT code, 2.5 eV apart. Aligned by the mean electrostatic potential, HSE06's valence-band top lies 0.84 eV below r²SCAN's, and its conduction-band bottom 0.47 eV above r²SCAN's, whose gap is 1.23 eV with the supercell's settings. These values leave out spin–orbit coupling, which narrows the ground state's gap by 0.02 eV. Unless it is said below, a deep level stays put while those edges move, so its depth changes by that edge's shift.", "Where Sc has a partly filled d or f shell, its levels are less sure, since r²SCAN misplaces such a shell.", "An electron that might trap itself beside it wasn't sought. Only the nearest neighbours are listed, so longer bonds may be left out.", "The remaining notes are on the crystal's structure and ground state.", "In our tests on compounds of Rh, Ir, Pd, Pt or Au with oxygen or a halogen, the gap in r²SCAN was typically 30 to 50% narrower than HSE06's, which may itself be too wide."], "caution": "Some of these results are doubtful; see the notes after them.", "structure": {"cell": {"a": 4.367, "b": 5.727, "c": 5.832, "alpha": 67.9, "beta": 87.1, "gamma": 90.82}, "sites": [["Au", "1a", 0, 0, 0], ["Au", "1e", 0.5, 0.5, 0], ["Au", "1f", 0.5, 0, 0.5], ["Sc", "1g", 0, 0.5, 0.5], ["O", "2i", 0.1793, 0.1435, 0.6517], ["O", "2i", 0.2393, 0.6884, 0.154], ["O", "2i", 0.3172, 0.6549, 0.6745]], "relaxed_in": "r²SCAN", "starting_structure": "a guess, made by putting other elements into another crystal's structure, and relaxing or resizing it with learned potentials"}, "values": {"stable_charges": null, "transition_levels": null, "formation_energy_with_fermi_level_at_valence_band_top_eV": null, "formation_energy_with_fermi_level_in_mid_gap_eV": null}, "ground_state": {"method": "r²SCAN", "program": "our DFT code", "energy_above_hull_meV_per_atom": 0, "magnetic_order": "none"}, "notes_on_the_results": {"notes": ["Charges from +2 to −2 were calculated, in a supercell of 60 atoms whose images lie 9.6 Å apart. There, at one mean-value k-point, away from Γ, VASP relaxed 16 defect structures with PBEsol, and then, with r²SCAN, the best at each charge that the defect held. A relaxation stops, often at its first step in the second functional, once it is predicted to gain under 4 meV more in the first or 8 meV in the second, and that gain is counted. One that runs out of steps may have up to 50 meV left. The size correction (after Kumagai and Oba) uses a static permittivity of 9.4 to 12.9 by axis. Of three sites it is on the one that is lowest at a charge of 0, by 0.05 and 0.27 eV in PBEsol. Its other charges were started only there, and on another site its levels may differ.", "The defect's levels aren't settled, since the search for a trapped hole found only one that has at most a quarter of its orbital on any one atom, and whose depth this method can't give.", "What follows is what came out all the same, and none of it is settled. The states that are counted give no level in the gap.", "At a charge of 0, it has 5 O at 1.98 to 2.32 Å, where Au had 4 O at 1.98 Å, and lies 0.6 Å off the site.", "Formation energy, not settled: 1.51 eV with the Fermi level in mid-gap (1.51 eV at the valence-band top and 1.51 eV at the conduction-band bottom), with chemical potentials, counted from the elements at 0 K, of −9.22 eV for Sc and 0.00 eV for Au, in equilibrium with elemental Au and solid Sc₂O₃ from the Materials Project. By these energies the crystal can't form from O₂ at 1000 K and 1 bar (−1.10 eV for O), so the growth that needs the least of that gas is taken, whether or not it is the best.", "These further numbers aren't settled. At a charge of +1 the search for a trapped hole found one that is bound by 0.01 eV, but only 23% of it lies on its leading atom. The distortion that traps the hole costs 0.32 eV, so that its light would peak at 2.21 eV."], "on_the_method": {"known_error": "This sort of defect wasn't checked systematically, but donors' levels deeper than 0.1 eV were 0.4 eV from measured ones on average, and anion vacancies' 0.6 eV; formation energies were 0.5 eV off for Schottky and Frenkel pairs, nearly all in halides, and a like calculation of neutral oxygen vacancies was 0.8 eV off."}}, "run_times": {"this_property": ["Our DFT code, r²SCAN single point (10 atoms, 72 k-points): 9 s on 4 vCPUs (AMD EPYC).", "Our DFT code, HSE06 single point with band energies (10 atoms, 120 k-points, bands at 4 k-points): 76 s on 16 vCPUs (AMD EPYC).", "Our DFT code, r²SCAN single point with band energies (10 atoms, 140 k-points, bands at 4 k-points): 14 s on 4 vCPUs (AMD EPYC).", "Our DFT code, r²SCAN DFPT Γ-point phonons, permittivity and Born charges with their ground state (10 atoms, 180 k-points, further k-points of its own for the field's response): 63 s on 16 vCPUs (AMD EPYC).", "pydefect, finite-size charge corrections, 17 runs: 2 to 3 s each on 4 vCPUs, summing to 36 s.", "Its runs, timed or not, include those on the perfect crystal, and any on an element, but not those behind its hull of competing phases."]}}